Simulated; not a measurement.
{"formula": "La4InBiO", "space_group": "Cmcm", "property": "relaxed structure and formation energy", "method": {"name": "r²SCAN+rVV10", "program": "dft", "known_error": "On compounds with a large volume per atom in our tests, it missed measured formation enthalpies by 0.06 eV per atom and volumes by 1.7% on average. Its competing phases and elements may have used any of our builds. Put on one zero, their energies agreed within 0.13 meV per atom in nine of ten, but about one magnetic run in fifty ended in another state."}, "notes": ["The values with spin–orbit coupling rest on a further run, with no atom moved and the spins started along c. All the others leave it out.", "The hull is built from a list of measured and predicted phases of these elements, in the same method. Most of those were relaxed by a learned potential and then loosely by DFT, which in a few left the potential's cell as it was.", "Without spin–orbit coupling, which lowers free atoms of Tl, Pb, Bi and Po, the cohesive energy is too high.", "The states at the Fermi level are averaged over about 0.1 eV.", "A label such as La1 counts that element's sites, in the structure's order.", "The formation energy is relative to double hcp La, fcc In, rhombohedral Bi and O₂ molecules.", "Our list of phases has no other structure of this formula, so none was compared.", "r²SCAN+rVV10 can give a metal moments that are too large, or that the real one lacks, and can choose the wrong order."], "values": {"formation_energy_eV_per_atom": -1.453, "energy_above_hull_meV_per_atom": 81, "cohesive_energy_eV_per_atom": 5.02, "band_gap_eV": 0.0, "states_at_fermi_level_per_eV_per_atom": 0.7, "unenhanced_sommerfeld_coefficient_mJ_per_K2_per_mol_of_atoms": 1.64, "density_g_per_cm3": 7.12, "volume_Å3_per_atom": 29.85, "magnetic_order": "ferromagnetic", "kind_of_order_is_decided_in_this_method": true, "net_moment_μB_per_formula_unit": 1.56, "formation_energy_with_spin_orbit_eV_per_atom": -1.448, "band_gap_with_spin_orbit_eV": 0.0, "states_at_fermi_level_with_spin_orbit_per_eV_per_atom": 0.68, "dimensions_of_bonding": 3, "is_polar": false, "nearest_neighbours_Å": {"La–O": 2.35, "La–In": 3.26, "La–Bi": 3.42}, "neighbours": {"La1": "3 In (1 at 3.26 and 2 at 3.50 Å), 2 Bi at 3.51 Å and 8 La (2 at 4.08, 4 at 4.17 and 2 at 4.27 Å)", "La2": "1 O at 2.35 Å, 3 Bi (2 at 3.42 and 1 at 3.47 Å), 2 In at 3.46 Å and 4 La at 3.94 Å", "La3": "2 O at 2.51 Å (180° apart), 6 La (2 at 3.37, 2 at 3.40 and 2 at 3.94 Å), 2 In at 3.43 Å and 2 Bi at 3.48 Å", "In": "9 La at 3.26 to 3.50 Å", "Bi": "9 La at 3.42 to 3.51 Å", "O": "5 La (1 at 2.35 and 4 at 2.51 Å) [OLa₅ square pyramid]"}, "lowest_mixture_of_other_formulas": [{"formula": "La3InO", "space_group": "Pm-3m", "share_of_atoms": 0.714, "formation_energy_eV_per_atom": -1.626, "structure_is_by_analogy": true}, {"formula": "LaBi", "space_group": "Fm-3m", "share_of_atoms": 0.286, "formation_energy_eV_per_atom": -1.305, "structure_is_from": "the Materials Project"}], "energy_above_that_mixture_meV_per_atom": 81}, "structure": {"cell": {"a": 6.798, "b": 18.253, "c": 6.735}, "sites": [["La", "4c", 0, 0.0631, 0.25], ["La", "4c", 0, 0.4213, 0.25], ["La", "8d", 0.25, 0.25, 0], ["In", "4c", 0, 0.8846, 0.25], ["Bi", "4c", 0, 0.6116, 0.25], ["O", "4c", 0, 0.2923, 0.25]], "relaxed_in": "r²SCAN+rVV10", "before_relaxation": {"source": "a calculated one from the Alexandria database", "space_group": "Cmcm", "cell": {"a": 6.843, "b": 18.355, "c": 6.776}, "sites": [["La", "4c", 0, 0.0647, 0.25], ["La", "4c", 0, 0.4196, 0.25], ["La", "8d", 0.25, 0.25, 0], ["In", "4c", 0, 0.8861, 0.25], ["Bi", "4c", 0, 0.6108, 0.25], ["O", "4c", 0, 0.2929, 0.25]]}}, "notes_on_the_results": {"notes": ["DFT reaches this structure both by itself and after a learned potential has taken the relaxation's first steps. No distortion of lower symmetry was looked for, except any that an order of spins or orbitals brings, so the crystal may be unstable against one."]}, "run_times": {"relaxation_and_ground_state": ["The learned potential PET-MAD, first guess at the structure, which DFT may not use (14 atoms): 12 s on 4 vCPUs (AMD EPYC).", "r²SCAN+rVV10 single point, 3 runs (14 atoms): from 43 s (72 k-points, light settings) to 54 s (24 k-points, spin-polarised) on 4 vCPUs (Intel Xeon), summing to 2.5 min.", "r²SCAN+rVV10 single point, 15 runs (spin-polarised): from 11 s (14 atoms, 96 k-points, light settings) to 3.8 min (56 atoms, 64 k-points, light settings) on 16 vCPUs, summing to 12 min.", "r²SCAN+rVV10 relaxation, 3 runs (spin-polarised): from 22 s (14 atoms, 36 k-points, 4 steps) to 74 s (14 atoms, 120 k-points, 8 steps) on 16 vCPUs, summing to 2.4 min.", "r²SCAN+rVV10 single point with band energies (14 atoms, 240 k-points, bands at 110 k-points, spin-polarised): 88 s on 16 vCPUs (Intel Xeon).", "r²SCAN+rVV10 single point with density of states (14 atoms, 75 k-points, 600-point k-mesh for the density of states, spin-polarised): 46 s on 16 vCPUs (Intel Xeon).", "r²SCAN+rVV10+SOC single point with density of states (14 atoms, 75 k-points, 600-point k-mesh for the density of states): 1.8 min on 16 vCPUs (AMD EPYC).", "Together these used 5.0 vCPU-hours."]}}